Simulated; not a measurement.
{"formula": "Rb3Y2ScTe6", "space_group": "C2/m", "property": "refractive index and optical absorption", "method": {"name": "r²SCAN+rVV10 by independent particles, moved to HSE06's gap, without excitons, local fields, phonons or spin–orbit coupling", "program": "dft", "known_error": "In our tests on 54 crystals with direct gaps over 1.2 eV, it missed the refractive index measured below the gap by 3% on average, while Abbe numbers were about a quarter too high, and absorption near the edge was often only half the measured."}, "notes": ["If p, d or f levels of Te form a band edge, spin–orbit coupling mixes them, which can brighten a weak or forbidden transition, though not one that parity forbids, and can shrink the spread between polarisations.", "The onsets share the error of HSE06's gap. In our tests on 150 semiconductors to which it gave 1 to 4 eV, HSE06 missed the measured gap by 0.3 eV on average, and was up to about 1 eV too narrow in ionic ones.", "The remaining notes are on the crystal's structure and ground state.", "The gap in r²SCAN+rVV10 is typically 20 to 30% too narrow, by our tests.", "With spin–orbit coupling a gap in r²SCAN+rVV10 is usually too narrow, so it needn't be nearer the real one than the gap without."], "caution": "Some of these results are doubtful; see the notes after them.", "values": {"refractive_index_at_long_wavelengths": 2.47, "electronic_permittivity": 6.09, "refractive_index_at_589_nm": 2.76, "refractive_index_at_589_nm_by_polarisation": {"perpendicular to the ab plane": 2.56, "along b": 2.85, "along a": 2.85}, "birefringence_at_long_wavelengths": 0.158, "birefringence_at_589_nm": 0.29, "abbe_number": null, "onset_of_direct_absorption_at_1_per_μm_eV": 2.67, "onset_above_band_gap_eV": 0.8, "onset_of_direct_absorption_at_10_per_μm_eV": 2.8, "direct_absorption_at_589_nm_per_μm": 0, "efficiency_of_an_ideal_solar_cell_0.5_μm_thick_by_direct_absorption_percent": 6.3}, "structure": {"cell": {"a": 7.671, "b": 13.286, "c": 8.799, "beta": 106.91}, "sites": [["Rb", "2a", 0, 0, 0], ["Rb", "4g", 0, 0.3294, 0], ["Y", "4h", 0, 0.1662, 0.5], ["Sc", "2d", 0, 0.5, 0.5], ["Te", "4i", 0.2446, 0, 0.6996], ["Te", "8j", 0.2269, 0.3389, 0.6978]], "relaxed_in": "r²SCAN+rVV10", "starting_structure": "a calculated one from the Alexandria database"}, "ground_state": {"method": "r²SCAN+rVV10", "program": "dft", "energy_above_hull_meV_per_atom": 5, "magnetic_order": "none"}, "notes_on_the_results": {"notes": ["Every transition is moved up by 0.62 eV, which makes the least direct gap 2.58 eV, as in HSE06. The band gap in HSE06 is 1.86 eV, and without phonons nothing is absorbed between the two.", "The transition across r²SCAN+rVV10's least direct gap, at Γ, is weak: its Kane energy 2|p|²/m is 0.22 eV, as a mean over polarisations. That is summed over the 2 transitions within about 0.03 eV of the lowest. The first transition at that point whose mean Kane energy is 1 eV or more lies 0.10 eV higher.", "Some polarisation reaches 1 per μm at 2.66 eV, and at 2.90 eV all of them do, a spread of 0.25 eV. The first polarisation lies along b and the last perpendicular to the ab plane, 90° apart.", "Up to 10 eV, the mean ε₂, smoothed by 0.1 eV, has peaks of 7.8 at 3.3 eV, 5.9 at 4.3 eV, 7.1 at 5.4 eV and 7.2 at 6.4 eV.", "The mean index rises by 0.3813 from 656 to 486 nm, for an Abbe number of 4.6, which doesn't count, since the crystal absorbs at or near those wavelengths.", "Sunlight (AM1.5G) offers 17.9 mA/cm² above the band gap of 1.86 eV, of which a film 500 nm thick on a mirror, with no reflection at its front, absorbs 4.5 by direct transitions. With only the radiative loss of a perfect absorber with that gap, a film's efficiency would be 6.3%. With so indirect a gap a real film also absorbs with a phonon's help, as silicon does, and could be far more efficient.", "Spin–orbit coupling, which is left out, narrows the least direct gap by 0.32 eV, and may move the onsets by as much. A solar cell's efficiency could be far from this one."]}, "run_times": {"this_property": ["HSE06 single point with band energies (12 atoms, 36 k-points, bands at 3 k-points): 24 s on 32 vCPUs (Intel Xeon).", "r²SCAN+rVV10 single point with independent-particle optics (12 atoms, 45 k-points, 166 bands, k·p interpolation between the k-points): 72 s on 4 vCPUs (AMD EPYC).", "r²SCAN+rVV10 single point with independent-particle optics (12 atoms, 45 k-points, 1 k-point for the optics, 40 empty bands): 28 s on 4 vCPUs (AMD EPYC).", "Together these used 19 vCPU-minutes."]}}